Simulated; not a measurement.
{"formula": "ZnCrIrO6", "space_group": "P4_2nm", "property": "electric field gradients and quadrupole couplings", "method": {"name": "r²SCAN", "program": "dft", "known_error": "These runs use the DFT code's usual PAW data, as the ground state did."}, "notes": ["The gradients are for atoms at rest. Vzz is the tensor's principal value of largest size. A coupling is the size of eQVzz/h, for the isotope's tabulated quadrupole moment Q (Stone, IAEA, INDC(NDS)-0833, 2021). A site's number counts its element's sites in the structure's order.", "Spin–orbit coupling is left out, which can move the gradients at and beside Ir. In our tests it moved some heavy elements' by next to nothing, and Bi's in Bi₂Se₃ by over half.", "The gradients are those of the magnetic state, whose order, uneven filling of the orbitals or slight distortion can give a site a gradient or an asymmetry that the structure's symmetry forbids. Where it makes a site's atoms differ, the largest is given. An NQR line leaves out the hyperfine field of that order, which would split it.", "The gradient at Ir depends on how its open d shell is filled, which spin–orbit coupling, left out here, can change. In our tests on four salts of Fe with nearly degenerate d orbitals, the splittings were mostly 1.6 to 3 times too large.", "The remaining notes are on the crystal's structure and ground state.", "Without a U, r²SCAN can turn an insulating oxide or halide with moments into a metal.", "The magnetic orders were compared without spin–orbit coupling, which is strong on Ir, and can change which is lowest.", "r²SCAN can give a metal moments that are too large, or that the real one lacks, and can choose the wrong order."], "caution": "Some of these results are doubtful; see the notes after them.", "values": {"sites": {"Zn": {"Vzz_1e21_V_per_m2": 1.14, "asymmetry": 0.53, "isotope": "67Zn", "quadrupole_coupling_size_MHz": 3.35, "highest_NQR_line_MHz": 0.957}, "Cr": {"Vzz_1e21_V_per_m2": -2.76, "asymmetry": 0.06, "isotope": "53Cr", "quadrupole_coupling_size_MHz": 10.0, "highest_NQR_line_MHz": 5.01}, "Ir": {"Vzz_1e21_V_per_m2": -18.4, "asymmetry": 0.1, "Vzz_axis": "along c", "isotope": "191Ir", "quadrupole_coupling_size_MHz": 364, "highest_NQR_line_MHz": 182}, "O1": {"Vzz_1e21_V_per_m2": 5.85, "asymmetry": 0.97, "isotope": "17O", "quadrupole_coupling_size_MHz": 3.62, "highest_NQR_line_MHz": 0.964}, "O2": {"Vzz_1e21_V_per_m2": 5.8, "asymmetry": 0.59, "isotope": "17O", "quadrupole_coupling_size_MHz": 3.59, "highest_NQR_line_MHz": 1.02}, "O3": {"Vzz_1e21_V_per_m2": 6.13, "asymmetry": 0.07, "isotope": "17O", "quadrupole_coupling_size_MHz": 3.8, "highest_NQR_line_MHz": 1.14}}}, "structure": {"cell": {"a": 4.518, "c": 8.999}, "sites": [["Zn", "2a", 0, 0, 0], ["Cr", "2a", 0, 0, 0.3303], ["Ir", "2a", 0, 0, 0.6675], ["O", "4c", 0.1858, 0.1858, 0.4971], ["O", "4c", 0.2072, 0.2072, 0.822], ["O", "4c", 0.2025, 0.2025, 0.1739]], "relaxed_in": "r²SCAN", "starting_structure": "a calculated one from the Alexandria database"}, "ground_state": {"method": "r²SCAN", "program": "dft", "energy_above_hull_meV_per_atom": 135, "magnetic_order": "antiferromagnetic"}, "notes_on_the_results": {"notes": ["By Löwdin's projections in the DFT code, Ir's d orbitals hold 6.65 electrons, and dxy + dx²−y² − (dxz + dyz)/2 − dz² is −0.13, with z along the axis of Vzz. These counts move charge from anions to cations, so they compare only between sites with like neighbours, and to about 0.03 electron. A positive imbalance makes Vzz more positive, but uneven p orbitals, which aren't counted, often outweigh it.", "The gradient at Ir is less sure than the known error says.", "At Zn, Cr, O1, O2 and O3, a coarser mesh of k-points may change the gradient by up to a quarter, or by 0.04 × 10²¹ V/m² where it is small.", "Where the asymmetry is near 1, Vzz's sign and axis say little."]}, "run_times": {"this_property": ["r²SCAN single point with electric field gradients (36 atoms, 256 k-points, spin-polarised): 2.5 min on 4 vCPUs (Intel Xeon).", "r²SCAN single point with electric field gradients on a coarser k-mesh as a check (36 atoms, 147 k-points, spin-polarised): 3.8 min on 4 vCPUs (Intel Xeon).", "r²SCAN single point (36 atoms, 243 k-points, spin-polarised): 61 s on 16 vCPUs (AMD EPYC).", "Together these used 41 vCPU-minutes."]}}